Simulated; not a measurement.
{"formula": "RbAcS2", "space_group": "R-3m", "property": "orbital make-up of the electronic states", "method": {"name": "r²SCAN+rVV10, with Löwdin's projections of the states", "program": "our DFT code", "known_error": "In our tests on 61 crystals, our DFT code and VASP agreed within 0.05 eV on a centre and 1 point on a share nine times in ten, but another choice of orbitals often changes a share by 10 to 60% of itself, and typically moves a centre by 0.1 eV, or by 0.3 for an early metal's d and 0.7 for a metal's p."}, "notes": ["Our DFT code projects the states on free atoms' orbitals, made orthogonal by Löwdin's method, and our own script averages over energy, so counts and shares are approximate.", "A shell's centre is the mean energy of the middle 80% of its filled states, over all its element's atoms, and its marks are the means around their 10% and 90% points. Its count includes its share of the bonds, so a formally empty shell has one too.", "Energies are from the valence-band top, and states are counted down to −12 eV, or −17 for Rb 4p, Ac 6d and S 3p. A shell may have gaps between its marks, so its centre is a mean and needn't be a level. Weight in a distant band can pull a mark far out, and the centre too.", "The shares of the highest filled and the lowest empty state are means over any states that are degenerate with them. Those within 0.3 eV can differ, since a flatter band nearby can outweigh that state.", "The rest of the states lies in shells that aren't named, such as most elements' outer s, or in no orbital, as between the atoms. Most metals' empty p shells aren't projected on, so their neighbours' counts and shares take in part of that weight.", "The d shell of Ac is wide enough to take in part of the neighbours' states, so its weight in the filled states can be too high.", "The f shell of Ac is empty in the free atom, so its count is mixed in from other states, and its weight in the filled states depends much on the projection.", "These states are calculated without spin–orbit coupling, which would split Rb 4p.", "The remaining notes are on the crystal's structure and ground state.", "The gap in r²SCAN+rVV10 is typically 20 to 30% too narrow, by our tests."], "values": {"filled_shells": {"Rb 4p": {"electrons_per_atom": 6.0, "centre_eV": -9.62, "lower_mark_eV": -10.2, "upper_mark_eV": -9.4}, "Ac 6d": {"electrons_per_atom": 1.7, "centre_eV": null, "lower_mark_eV": null, "upper_mark_eV": -0.5}, "Ac 5f": {"electrons_per_atom": 0.5, "centre_eV": -1.68, "lower_mark_eV": -10.0, "upper_mark_eV": -0.1}, "S 3p": {"electrons_per_atom": 4.9, "centre_eV": -0.76, "lower_mark_eV": -1.7, "upper_mark_eV": -0.1}}, "shares_within_0.3_eV_of_the_valence_band_top_percent": {"S 3p": 88, "Ac 5f": 6, "Ac 6d": 2, "the rest": 4}, "shares_within_0.3_eV_of_the_conduction_band_bottom_percent": {"Ac 6d": 71, "S 3p": 7, "Ac 5f": 2, "the rest": 20}, "shares_of_the_highest_filled_state_percent": {"S 3p": 88, "Ac 5f": 10, "the rest": 2}, "shares_of_the_lowest_empty_state_percent": {"Ac 6d": 73, "S 3p": 7, "the rest": 21}}, "structure": {"cell": {"a": 4.436, "c": 22.874}, "sites": [["Rb", "3a", 0, 0, 0], ["Ac", "3b", 0, 0, 0.5], ["S", "6c", 0, 0, 0.2357]], "relaxed_in": "r²SCAN+rVV10", "starting_structure": "a calculated one from the Alexandria database"}, "ground_state": {"method": "r²SCAN+rVV10", "program": "our DFT code", "energy_above_hull_meV_per_atom": 0, "magnetic_order": "none"}, "notes_on_the_results": {"notes": ["Part of Ac 6d lies far down, among the s bands, which pull its lower mark down to −10.8 eV, and can pull its centre too, which comes out at −2.67 eV, so neither is given as a value.", "The highest energy at which Rb 4p holds most of the states is −9.14 eV, and the next band begins 7.00 eV above that."]}, "run_times": {"this_property": ["Our DFT code, r²SCAN+rVV10 single point with density of states (4 atoms, 7×7×7 k-mesh, 15×15×15 k-mesh for the density of states): 12 s on 16 vCPUs (AMD EPYC)."]}}